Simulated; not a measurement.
{"formula": "Ba3Zn2Sn7", "space_group": "Cmmm", "property": "electric field gradients and quadrupole couplings", "method": {"name": "r²SCAN", "program": "dft", "known_error": "In our tests on 74 crystals, 83 quadrupole couplings of various elements lay typically 10% from the measured ones, and within 25% four times in five, though small ones can be far off."}, "notes": ["The gradients are for atoms at rest. Vzz is the tensor's principal value of largest size. A coupling is the size of eQVzz/h, for the isotope's tabulated quadrupole moment Q (Stone, IAEA, INDC(NDS)-0833, 2021). A site's number counts its element's sites in the structure's order.", "Spin–orbit coupling is left out, which can move the gradients at and beside Sn. In our tests it moved some heavy elements' by next to nothing, and Bi's in Bi₂Se₃ by over half.", "The remaining notes are on the crystal's structure and ground state.", "r²SCAN puts grey tin, the reference for Sn, about 0.1 eV per atom too far below white tin, the metal (against the real difference in Mehl et al., arXiv:2010.07168). So a metal's formation energy can be about 0.1 eV too high for each Sn atom, as our fit to measured intermetallics also finds, with a wide scatter. That changes its energy above the hull only where elemental Sn is a competing phase."], "caution": "Some of these results are doubtful; see the notes after them.", "values": {"sites": {"Ba1": {"Vzz_1e21_V_per_m2": 2.59, "asymmetry": 0.75, "isotope": "137Ba", "quadrupole_coupling_size_MHz": 14.8, "highest_NQR_line_MHz": 8.07}, "Ba2": {"Vzz_1e21_V_per_m2": 2.25, "asymmetry": 0.81, "isotope": "137Ba", "quadrupole_coupling_size_MHz": 12.9, "highest_NQR_line_MHz": 7.1}, "Zn": {"Vzz_1e21_V_per_m2": 0.73, "asymmetry": 0.01, "Vzz_axis": "along c", "isotope": "67Zn", "quadrupole_coupling_size_MHz": 2.16, "highest_NQR_line_MHz": 0.649}, "Sn1": {"Vzz_1e21_V_per_m2": 16.6, "asymmetry": 0.06}, "Sn2": {"Vzz_1e21_V_per_m2": -15.2, "asymmetry": 0.74}, "Sn3": {"Vzz_1e21_V_per_m2": -15.7, "asymmetry": 0.97}, "Sn4": {"Vzz_1e21_V_per_m2": -18.2, "asymmetry": 0.35}}}, "structure": {"cell": {"a": 4.822, "b": 29.668, "c": 4.997}, "sites": [["Ba", "2a", 0, 0, 0], ["Ba", "4j", 0, 0.3183, 0.5], ["Zn", "4i", 0, 0.133, 0], ["Sn", "2c", 0.5, 0, 0.5], ["Sn", "4i", 0, 0.2233, 0], ["Sn", "4i", 0, 0.4135, 0], ["Sn", "4j", 0, 0.0854, 0.5]], "relaxed_in": "r²SCAN", "starting_structure": "a calculated one from the Alexandria database"}, "ground_state": {"method": "r²SCAN", "program": "dft", "energy_above_hull_meV_per_atom": 95, "magnetic_order": "none"}, "notes_on_the_results": {"notes": ["At Zn, a coarser mesh of k-points changes the gradient by 12%.", "At Ba1, Ba2, Sn1, Sn2, Sn3 and Sn4, a coarser mesh of k-points may change the gradient by up to a quarter, or by 0.04 × 10²¹ V/m² where it is small.", "Where the asymmetry is near 1, Vzz's sign and axis say little."]}, "run_times": {"this_property": ["r²SCAN single point with electric field gradients, 2 runs (12 atoms): 11 s (240 k-points) and 35 s (640 k-points) on 16 vCPUs (Intel Xeon)."]}}